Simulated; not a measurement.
{"formula": "HfPdAs2", "space_group": "P4/nmm", "property": "relaxed structure and formation energy", "method": {"name": "r²SCAN", "program": "dft", "known_error": "On compounds other than oxides and halides in our tests, it missed measured formation enthalpies by 0.06 eV per atom and volumes by 1.6% on average. Its competing phases and elements may have used any of our builds. Put on one zero, their energies agreed within 0.13 meV per atom in nine of ten, but about one magnetic run in fifty ended in another state."}, "notes": ["A learned potential took the relaxation's first steps, and DFT finished it. No distortion of lower symmetry was looked for, except any that an order of spins or orbitals brings, so the crystal may be unstable against one.", "The values with spin–orbit coupling rest on a further run, with no atom moved. All the others leave it out.", "The hull is built from a list of measured and predicted phases of these elements, in the same method. Most of those were relaxed by a learned potential and then loosely by DFT, which in a few left the potential's cell as it was.", "In our tests the cohesive energies of 22 transition metals missed by 0.4 eV per atom on average, and a compound carries its elements' errors in proportion.", "The states at the Fermi level are averaged over about 0.1 eV.", "A label such as As1 counts that element's sites, in the structure's order.", "The formation energy is relative to hcp Hf, fcc Pd (ferromagnetic in r²SCAN, unlike the real metal; the moments lower that metal by about 10 meV per Pd atom) and black As (not its usual form).", "Our list of phases has no other structure of this formula, so none was compared."], "values": {"formation_energy_eV_per_atom": -0.677, "energy_above_hull_meV_per_atom": 96, "cohesive_energy_eV_per_atom": 4.73, "band_gap_eV": 0.0, "states_at_fermi_level_per_eV_per_atom": 0.6, "unenhanced_sommerfeld_coefficient_mJ_per_K2_per_mol_of_atoms": 1.42, "density_g_per_cm3": 10.41, "volume_Å3_per_atom": 17.34, "magnetic_order": "none", "formation_energy_with_spin_orbit_eV_per_atom": -0.671, "band_gap_with_spin_orbit_eV": 0.0, "states_at_fermi_level_with_spin_orbit_per_eV_per_atom": 0.58, "dimensions_of_bonding": 3, "is_polar": false, "nearest_neighbours_Å": {"Pd–As": 2.6, "As–As": 2.74, "Hf–As": 2.85}, "neighbours": {"Hf": "8 As (4 at 2.85 and 4 at 2.86 Å) and 4 Pd at 3.17 Å", "Pd": "4 As at 2.60 Å, 4 Pd at 2.74 Å and 4 Hf at 3.17 Å [PdAs₄ tetrahedron, angles 96 to 116°]", "As1": "4 As at 2.74 Å and 4 Hf at 2.86 Å", "As2": "4 Pd at 2.60 Å and 4 Hf at 2.85 Å"}, "shortest_distances_of_other_pairs_Å": {"Hf–Hf": 3.87}, "lowest_mixture_of_other_formulas": [{"formula": "Hf3Pd4As4", "space_group": "Pm", "share_of_atoms": 0.393, "formation_energy_eV_per_atom": -0.847, "structure_is_from": "OQMD"}, {"formula": "PdAs2", "space_group": "Pa-3", "share_of_atoms": 0.321, "formation_energy_eV_per_atom": -0.345, "structure_is_from": "the Materials Project"}, {"formula": "HfAs", "space_group": "P6_3/mmc", "share_of_atoms": 0.286, "formation_energy_eV_per_atom": -1.151, "structure_is_from": "the Materials Project"}], "energy_above_that_mixture_meV_per_atom": 96}, "structure": {"origin_choice": 2, "cell": {"a": 3.875, "c": 9.24}, "sites": [["Hf", "2c", 0.25, 0.25, 0.2719], ["Pd", "2a", 0.75, 0.25, 0], ["As", "2b", 0.75, 0.25, 0.5], ["As", "2c", 0.25, 0.25, 0.8119]], "relaxed_in": "r²SCAN", "before_relaxation": {"source": "a calculated one from the Alexandria database", "space_group": "P4/nmm", "origin_choice": 2, "cell": {"a": 3.908, "c": 9.224}, "sites": [["Hf", "2c", 0.25, 0.25, 0.2688], ["Pd", "2a", 0.75, 0.25, 0], ["As", "2b", 0.75, 0.25, 0.5], ["As", "2c", 0.25, 0.25, 0.8085]]}}, "notes_on_the_results": {"notes": ["Through its 8 As, Hf shares faces with 4 Hf, edges with 4 Hf and 4 Pd, and corners with 4 Hf and 8 Pd. Through its 4 As, Pd shares edges with 4 Hf and 4 Pd, and corners with 8 Hf and 4 Pd (Pd–As–Pd 96°).", "No lower state came from starting with parallel or opposed spins."]}, "run_times": {"relaxation_and_ground_state": ["The learned potential PET-MAD, first guess at the structure, which DFT may not use (8 atoms): 9 s on 4 vCPUs (Intel Xeon).", "r²SCAN single point, 8 runs: from 12 s (8 atoms, 72 k-points, spin-polarised) to 42 s (16 atoms, 128 k-points, spin-polarised, light settings) on 4 vCPUs (Intel Xeon), summing to 2.9 min.", "r²SCAN single point, 2 runs (16 atoms, 128 k-points, spin-polarised, light settings): 13 to 22 s each on 16 vCPUs (Intel Xeon).", "r²SCAN relaxation (8 atoms, 256 k-points, 6 steps): 35 s on 4 vCPUs (Intel Xeon).", "r²SCAN single point with band energies (8 atoms, 294 k-points, bands at 160 k-points): 22 s on 4 vCPUs (Intel Xeon).", "r²SCAN single point with density of states (8 atoms, 128 k-points, 1,024-point k-mesh for the density of states): 29 s on 4 vCPUs (Intel Xeon).", "r²SCAN+SOC single point with density of states (8 atoms, 128 k-points, 1,024-point k-mesh for the density of states): 34 s on 16 vCPUs (Intel Xeon).", "Together these used 36 vCPU-minutes."]}}